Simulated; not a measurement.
{"film": "amorphous In–Zn oxide (In:Zn = 5:1)", "defect": "one F in place of an O", "series": "F atoms in place of O in amorphous In–Zn oxide (In:Zn = 5:1), from site to site", "method": "Plane-wave PAW DFT in our DFT code, at the one k-point (¼, ¼, ¼) and at the film's own fixed lattice. r²SCAN found the structures, with the middle of a smooth cutoff at 330 eV in the searches and then at 540 eV. HSE06, DD-PBE0 and HISS are single points at those structures, at 510 eV. DD-PBE0 has 1/ε∞ = 0.244 of exact exchange, by the film's calculated ε∞, and HISS is a double range-separated hybrid. An even number of electrons was relaxed without spin, and then tested for a lower magnetic state in r²SCAN, but not in the hybrids. \"HSE06, relaxed\" is no single point, but has each structure converged again in HSE06. At each charge DFT relaxed starting structures about the site. Where a first round of those gave a form of the wanted sort, with an even number of electrons, a learned potential proposed more. The lowest form of that sort was taken, which needn't be the lowest in the cell. Where hops were searched, it then settled, step by step, into any lower minimum that it reaches with its charge kept, either over less than 0.2 eV or, if that minimum is no hop away, by a way no higher than its lowest hop. The film wasn't annealed about it. At +1 it's the ion F⁻ at the chosen O's site, or within 2.5 Å of it. At −1, r²SCAN searched for a form that traps two further electrons on metals, of which one lies within 4.2 Å of that site or of the ion. Where there is none, or the level (+1/−1) lies over the conduction edge, it's a shallow donor as far as this search shows, and any such trap is at most metastable. Its starts had the ion at or beside its site, so that form and level are for an ion that has had no time to diffuse away. Parting into a neutral vacancy and a distant ion is often lower, and is estimated apart, where both were calculated. That adds the vacancy's formation energy to that of the added ion that is its cell's lowest in r²SCAN, with no interaction or barrier. Charge 0 wasn't searched, since all three traps of one electron that we tested gave it to the band in a larger cell. A formation energy has the Fermi level at the same method's conduction edge, counts F from ½F₂ and O from ½O₂ at rest, and has Kumagai and Oba's correction for a charge's images. A level (q/q′) is the Fermi level at which those charges' lowest forms tie. Unless they say otherwise, levels are counted from the same method's conduction edge in the perfect cell, with its atoms at rest, so a positive one is in the band. The valence edge is that cell's highest filled level, and a level under it means that the holes would rather be in the band. Two charges' forms may lie at different places, and what is calculated from both then includes the energy of that move. The edges are from a 2×2×2 mesh through Γ. Electrons that spread over more than a quarter of the atoms are the band's, and give no value. Atoms' charges and spins, lengths and harmonic wavenumbers are r²SCAN's, the last with all but the defect's own atoms held. A free energy adds the ideal gases, those atoms' modes and an O₂'s spin states, less the chosen O's three modes for each O of the film that those atoms include or replace, and no other change in the film's vibrations or edges. To see whether the glass itself had relaxed, each of r²SCAN's forms was undone and relaxed, which can miss a gain. A form one hop away wasn't, and may include one. It's the end of a hop that was recorded, and others may end lower. In, Ga and Zn count as bonded to O, F or N within 2.65, 2.35 and 2.5 Å, and to Cl within 0.35 more. Two anions are bonded within 2.1 Å, or 2.3 with Cl. A metal's count of O leaves out an added O₂. Its bond to O is broken or made if it passes that length by 0.15 Å on both sides. Coordinates are in Å from the middle of the defect's anions, or from the O that has most of a lone hole, as are a form's distances to the chosen site and to other forms. The film's change leaves out any atom that is added or taken out, with its bonds.", "film's_making": "The film is modelled by 7 cubic, periodic and stoichiometric cells of 174 atoms, with no surface and no hydrogen of their own. A learned potential cooled each from a melt, at 30 K/ps from 1,900 to 700 K, at no pressure. Most compositions were cooled more slowly, but those like this one then tend to crystallise. 1 more of this film's cells was dropped for beginning to crystallise. r²SCAN relaxed the cells to zero pressure, though a cube keeps a shear stress of about 1 GPa, and aged them: it put a vacancy (neutral, and +2) or a proton at each O, or a hydride beside each metal atom, relaxed, undid that and relaxed again, and kept any form that was over 0.04 eV lower with no O–O or metal–metal bond. A wider search can still find lower ones. A sputtered or ALD film isn't made so, and its structure may differ.", "known_errors": "At 30 sites of ten such defects in three compositions, r²SCAN's search was repeated with up to twice the starts and other random shakes. Of their 55 forms, 51 kept their energy within 0.05 eV. The other four differed by 0.3 to 0.5 eV (20 to 35% of r²SCAN's mean gap), two each way, so a search can miss a lower form. The two that fell were among the five traps beside F or Cl, so the level (+1/−1) may well be too high, there by 0.15 eV. In cells four times as large, relaxed again in r²SCAN at the lower cutoff and with no new search, 55 formation energies moved by 0.13 eV, and 39 levels by 0.12 (root mean squares; both about 9% of that gap). Those of charged added O, of two holes and of two trapped electrons moved by up to 0.5. At the same structures, 16 r²SCAN levels differed in VASP by 0.04 eV, and 47 formation energies by 0.08 (root mean squares; 3 and 6% of that gap). From each method's conduction edge, 27 two-electron levels of added O, and of N, F or Cl in an O's place, lay on average 0.60 eV higher in r²SCAN than in the RPA with G₀W₀'s edge, and 0.42 higher in HSE06 (20 and 14% of G₀W₀'s gap). DD-PBE0's and HISS's differed from the RPA's by 2 and 4% of it (root mean squares).", "lab_check": "No energy or level of this defect in an amorphous film was compared with a measurement, so those and their trends with composition are unchecked. In crystals, the enthalpies of making ZnF₂ and GaF₃ from their metals' oxides and F₂, with O₂ given off, were compared with measured ones, at 298 K and with r²SCAN's harmonic modes. HSE06's were 2.5% off (0.05 eV for each F; a root mean square), within our bar of 0.2 eV, r²SCAN's and DD-PBE0's 3%, and HISS's 6%. In crystalline In₂O₃ and ZnO, r²SCAN's search found no form that traps further electrons. That agrees with measured films of In₂O₃ and (Mg,Zn)O, in which F is a shallow donor, though most of their F gives no carrier. HSE06's gap of amorphous InGaZnO₄ is 21% under measured ones, and DD-PBE0's and HISS's are 8 to 9% over.", "cell": {"atoms": "In60 Zn12 O102", "side_Å": 13.31, "film's_density_g/cm³": 6.63}, "site": "cell 2, site 81 (In3), an O that was chosen at random, apart from its cell's others", "that_O_in_the_perfect_film": {"its_metals_(and_how_many_O_each_has)": "In at 2.09 Å (5 O), In at 2.10 Å (5 O), In at 2.16 Å (6 O)", "Bader_charge_e": -1.29, "electron's_potential_energy_over_the_mean_at_O_eV": -0.1, "atoms_within_3.5_Å_of_it_xyz": "O 0.00 0.00 0.00; In 1.32 -1.09 -1.20; In -0.67 -0.59 1.90; In 1.45 1.37 0.82; In -0.83 2.28 -1.10; O -0.54 2.41 1.05; O 2.86 -0.13 -0.12; O 0.97 0.55 2.73; O -2.46 -1.37 1.04; O 0.45 -0.40 -2.94; O 1.39 2.54 -1.12; O -2.33 0.96 -1.94; In -3.12 -0.70 -0.78; O 1.06 -3.11 -0.64; O -1.85 -1.89 -2.10"}, "cell's_gap_eV": {"r²SCAN": 0.89, "HSE06": 1.91, "DD-PBE0": 2.54, "HISS": 2.81, "HSE06, relaxed": 1.98}, "calculated_static_permittivity_in_the_correction": 15.4, "charges": [{"charge": "+1", "starting_structures": "26", "it_is": "a fluoride ion", "its_anions": [{"atom": "F", "its_metals_(and_how_many_O_each_has)": "In at 2.17 Å (4 O), In at 2.18 Å (4 O), In at 2.32 Å (5 O)", "Bader_charge_e": -0.8}], "from_the_chosen_site_Å": 0.27, "film's_change": {"furthest_move": "O by 0.64 Å", "move_over_0.5_Å": "1 O", "bonds_made": "1 In–O"}, "atoms_within_3.5_Å_xyz": "F 0.00 0.00 0.00; In 1.46 -0.89 -1.34; In -0.65 -0.40 2.04; In 1.43 1.66 0.76; O -0.55 2.52 0.94; O 2.77 0.16 -0.16; O -2.39 -1.07 0.99; O 1.01 0.76 2.62; O 0.46 -0.16 -2.97; In -0.89 2.71 -1.17; O 1.07 -2.85 -0.74; In -3.09 -0.43 -0.85; O -2.25 1.24 -1.97; O -1.86 -1.64 -2.17; O 1.36 2.75 -1.20", "its_own_atoms'_wavenumbers_cm⁻¹": [400, 269, 214], "formation_energy_eV": {"r²SCAN": -1.53, "HSE06": -1.36, "DD-PBE0": -1.08, "HISS": -1.01, "HSE06, relaxed": -1.28}, "of_which_the_images'_correction_in_r²SCAN_eV": 0.1, "to_add_for_a_free_energy_eV": {"against": "1 bar of F₂ and 0.2 bar of O₂", "100 °C": -0.06, "400 °C": -0.11}}, {"charge": "−1", "starting_structures": "43, of which 35 shared their charge with a band, or had no bond to hold it", "it_is": "a fluoride ion, with two electrons trapped near it", "its_anions": [{"atom": "F", "its_metals_(and_how_many_O_each_has)": "In at 2.25 Å (5 O), In at 2.27 Å (4 O), In at 2.28 Å (6 O), In at 2.28 Å (5 O)", "Bader_charge_e": -0.81}], "trapped_electrons": {"of_the_highest_filled_level": "In with 4 O has 18% (and gains 0.63 e), In with 4 O has 13% (and gains 0.37 e)", "closest_of_those_metals": "In–In at 3.04 Å, against 3.72 in the perfect film"}, "from_the_chosen_site_Å": 1.84, "film's_change": {"furthest_move": "O by 0.74 Å", "move_over_0.5_Å": "2 O", "bonds_made": "1 In–O"}, "atoms_within_3.5_Å_xyz": "F 0.00 0.00 0.00; In -1.46 -1.36 -1.04; In 1.09 -1.36 1.45; In -1.23 1.32 1.40; In 0.79 1.68 -1.32; O 1.43 1.77 0.76; O -0.86 -2.15 0.80; O -0.71 0.37 -2.39; O -2.66 0.30 -0.36; O -0.04 -0.12 2.73; O -0.97 2.52 -0.51; In 3.24 0.70 0.58; In 2.63 -1.82 -1.13; O -0.21 -2.55 -2.32", "its_own_atoms'_wavenumbers_cm⁻¹": [409, 372, 206], "trapped_electrons'_Kohn–Sham_level_from_the_conduction_edge_eV": {"r²SCAN": -0.17, "HSE06": -0.68, "DD-PBE0": -1.28, "HISS": -1.17, "HSE06, relaxed": -0.89}, "formation_energy_eV": {"r²SCAN": 1.0, "HSE06": 0.88, "DD-PBE0": 0.6, "HISS": 0.63, "HSE06, relaxed": 0.85}, "of_which_the_images'_correction_in_r²SCAN_eV": 0.06, "to_add_for_a_free_energy_eV": {"against": "1 bar of F₂ and 0.2 bar of O₂", "100 °C": -0.05}}], "between_the_charges'_forms_in_r²SCAN_Å": {"+1 and −1": 2.0}, "levels_from_the_conduction_edge_eV": {"(+1/−1)": {"r²SCAN": 1.27, "HSE06": 1.12, "DD-PBE0": 0.84, "HISS": 0.82, "HSE06, relaxed": 1.06}}, "stablest_of_these_charges_at_the_conduction_edge,_before_any_hop": {"r²SCAN": "+1", "HSE06": "+1", "DD-PBE0": "+1", "HISS": "+1", "HSE06, relaxed": "+1"}, "those_methods_agree_on_it": true, "notes": ["At charge −1 the ion lies 1.8 Å from its site, so that form may be better seen as an added ion near a neutral vacancy.", "At charge −1, in r²SCAN, the highest filled level lies over the conduction edge or within 0.3 eV of it, so in a larger cell the band may take its electrons.", "In r²SCAN, HSE06, DD-PBE0, HISS and relaxed HSE06 it's a shallow donor here, unless the ion can leave its site behind, and this form at −1 is at most metastable."], "note_on_the_runs": "A run of rough relaxations has up to four, with the time of all and the steps of the longest.", "run_times": ["rough r²SCAN relaxations of a search, in our DFT code, 23 runs (174 atoms): 94 to 1,560 s each on 4 vCPUs (AMD EPYC, Intel Xeon).", "relaxations with a learned potential, and not DFT (174 atoms): 6 s on one shared H100.", "r²SCAN relaxation and single point, in our DFT code, 5 runs (174 atoms): 211 to 440 s each on 8 vCPUs (AMD EPYC, AMD EPYC 9755).", "single points in HSE06, DD-PBE0, HISS, with the search for lower states, in our DFT code, 2 runs (174 atoms): 41 to 50 s each on one H100.", "HSE06 relaxation and single point, in our DFT code, 2 runs (174 atoms): 23 to 25 s each on one H100.", "r²SCAN force constants by finite differences, in our DFT code, 3 runs (174 atoms): 245 to 431 s each on 8 vCPUs (AMD EPYC, AMD EPYC 9755, Intel Xeon).", "the molecule F₂ in each method, with its modes, in our DFT code (2 atoms): 262 s on 8 vCPUs (AMD EPYC 9755).", "the molecule O₂ in each method, in our DFT code (2 atoms): 76 s on one H200.", "rough r²SCAN relaxations of a search, in our DFT code (174 atoms): 39 s on 8 vCPUs (AMD EPYC).", "single points in HSE06, DD-PBE0, HISS, with the search for lower states, in our DFT code (174 atoms): 1,539 s on 16 vCPUs (Intel Xeon).", "HSE06 relaxation and single point, in our DFT code (174 atoms): 1,966 s on 16 vCPUs (Intel Xeon).", "single points in r²SCAN, HSE06, DD-PBE0, HISS, with the search for lower states, in our DFT code (174 atoms): 3,506 s on 32 vCPUs (AMD EPYC).", "single points in HSE06, with the search for lower states, in our DFT code (174 atoms): 49 s on one H100."]}